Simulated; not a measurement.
{"property": "adsorption energy", "adsorbate": "Ru(EtCp)2", "adsorbate_name": "bis(ethylcyclopentadienyl)ruthenium", "adsorbate_formula": "C14H18Ru", "surface": "Ru(0001), with a quarter layer of O in hcp hollows (2×2)", "series": ["Adsorption of compounds of Ru on Ru(0001), with a quarter layer of O in hcp hollows (2×2), changing the ligands", "Adsorption of Ru(EtCp)2 on metals with adsorbed O, changing the metal, with its usual cover of O", "Adsorption of Ru(EtCp)2 on the metals, nitrides and oxides that meet in selective deposition, changing the surface", "Adsorption of Ru(EtCp)2 on Ru(0001), changing how the surface is ended"], "definition": "The energy of the slab with one adsorbate, less those of the relaxed clean slab and the free adsorbate, so that a negative one means binding. It has no zero-point, thermal or spin–orbit term.", "method": "Plane-wave PAW DFT, with a dipole correction and Gaussian smearing of 0.2 eV, extrapolated to none. r²SCAN+rVV10 relaxed the slabs at a cutoff of 570 eV with a shifted 2×2 mesh, and their energies are single points with a shifted 3×3 mesh. rev-vdW-DF2 and vdW-DF2 each relaxed the lowest structure and its references again, with no search of its own (so a looser form may be lower in it) and with the slab scaled to its own lattice, at 510 eV (570 for vdW-DF2). The free adsorbate is in a box, at Γ with 0.01 eV of smearing, relaxed from a conformer that the learned potential OrbMol chose. The DFT code's cutoffs are the middle of a smooth edge, and its single points have its search for lower electronic states. The slab's runs have no spin, and that with the adsorbate was tested for a magnetic state.", "slab": "The slab was cut from the bulk crystal, with 4 atomic layers. The lowest 2 are held at the bulk's places. Its cell has 64 Ru and 4 O, and one adsorbate on one side, which is 0.99 per nm².", "search": "The learned potential PET-MAD with D3 and another learned potential proposed poses from 240 starts and 48 further moves. DFT took a few steps in 14 trials, and went on to relax 4. The search was for the whole molecule, and didn't look for its reactions, whose products may lie much lower. A further search with PET-MAD, from 80 more starts, let the molecule's ligands slip on its metal, and DFT's trials include its best whole poses. Starts were put in contact, so a barrier may lie between the gas and a structure here.", "known_errors": "This sort of face wasn't checked against measurements. On others r²SCAN+rVV10 mostly bound small adsorbates too strongly, with mean errors of 23% for atoms, radicals and CO on bare metals, 31% for other molecules there and 41% on bare conducting compounds. Against the RPA on its own structures, on Cu, Ru, Mo and TiN, r²SCAN+rVV10 bound molecules more strongly by 0.42 eV on average (44%, in 38 cases), and atoms and radicals by 0.45 eV (12%, in 17). rev-vdW-DF2 did so by 21% and 13%. In 70 random cases, two searches that were at least as thorough as this one differed by over 0.05 eV in five (by up to 1.2 eV, or about 50%), and in a sixth only one of them found a minimum with the molecule whole. So a lower structure is missed in a few per cent or more. In 25 cases, 1.3 to 2 times the area moved the energy by 0.02 eV on average (1%), and 0.19 at most. On ten metallic faces two more held layers moved CO's and O's energies by 0.06 eV on average (2%), and by 0.13 at most.", "adsorption_energy_eV": {"r²SCAN+rVV10": -1.5, "rev-vdW-DF2": -1.27, "vdW-DF2": -0.95}, "agreement": "The 3 functionals agree on the sign. They span 0.55 eV, or 37% of r²SCAN+rVV10's value.", "log10_of_the_desorption_rate_per_s": {"about": "Only an estimate, which takes the binding energy for the barrier. Its prefactor of 1e16 per second is assumed, and could be off by two or three powers of ten. Each 0.1 eV of error in the energy is about another, and r²SCAN+rVV10 mostly binds too strongly, so the true rate is probably higher, and may lie outside the range. A reaction may come first.", "150 °C": {"r²SCAN+rVV10": -2, "range_over_the_functionals": [-2, 5]}, "300 °C": {"r²SCAN+rVV10": 3, "range_over_the_functionals": [3, 8]}}, "in_r²SCAN+rVV10": {"geometry": {"about": "A bond here is a distance within 0.4 Å of the sum of two covalent radii, or 0.3 Å with H.", "binding": "1 of its C is bonded to 1 Ru of the surface; 1 of its H is bonded to 1 Ru of the surface.", "bonds_to_the_surface": {"adsorbate C (which had bonds to 2 C, 1 H and 1 Ru) to surface Ru": {"ang": [2.34], "bond_index_ICOBI": [0.22]}, "adsorbate H (which had bonds to 1 C) to surface Ru": {"ang": [1.96], "bond_index_ICOBI": [0.07]}}, "height_of_its_lowest_C_over_the_outermost_O_ang": 1.15, "its_most_changed_bonds_free_and_adsorbed_ang": {"C–H": [[1.079, 1.138], [1.091, 1.107], [1.079, 1.083], [1.097, 1.093]], "Ru–C": [[2.178, 2.209], [2.188, 2.219], [2.188, 2.213], [2.177, 2.155]], "C–C": [[1.428, 1.446], [1.427, 1.445], [1.523, 1.534], [1.497, 1.506]]}, "largest_move_in_the_slab_but_for_H_ang": {"Ru": 0.05}, "shortest_distance_to_its_periodic_images_ang": 2.81}, "parts_of_the_energy_eV": {"straining_the_slab": 0.04, "straining_the_adsorbate": 0.55, "between_its_periodic_images_without_the_slab": -0.08, "joining_the_two_in_those_shapes": -2.01}, "rVV10's_term_within_the_whole_eV": -1.02, "bader_charges_e": {"net_on_the_adsorbate's_atoms": 0.1, "at_its_closest_bonds_before_and_after": {"adsorbate C (which had bonds to 2 C, 1 H and 1 Ru)": [-0.11, -0.26], "adsorbate H (which had bonds to 1 C)": [0.04, 0.06], "surface Ru": [-0.01, 0.06]}}, "dipole_of_the_free_adsorbate_debye": 0.55, "work_function_clean_and_covered_eV": [5.29, 3.97], "d_band_centre_of_the_clean_site_from_the_fermi_level_eV": {"Ru": -1.64}, "other_relaxed_structures": [{"binding": "1 of its C is bonded to 1 Ru of the surface.", "closest_bonds": ["adsorbate C (which had bonds to 2 C, 1 H and 1 Ru) to surface Ru, 2.47 Å"], "energy_from_the_same_zero_eV": -1.45}, {"binding": "1 of its C is bonded to 1 Ru of the surface; 1 of its H is bonded to 1 Ru of the surface.", "closest_bonds": ["adsorbate C (which had bonds to 2 C, 1 H and 1 Ru) to surface Ru, 2.35 Å", "adsorbate H (which had bonds to 1 C) to surface Ru, 1.95 Å"], "energy_from_the_same_zero_eV": -1.42}, {"binding": "Its H is near enough to the surface's Ru for a long or partial bond.", "closest_bonds": ["adsorbate H (which had bonds to 1 C) to surface Ru, 2.09 Å"], "energy_from_the_same_zero_eV": -1.32}], "structure": {"about": "In Å, from the slab's nearest atom, with z along the outward normal.", "cell_ang": [[10.788, 0.0, 0.0], [-5.394, 9.343, 0.0], [0.0, 0.0, 31.0]], "adsorbate": ["Ru -0.91 0.24 4.27", "C -2.73 1.46 4.12", "C -3.09 0.17 4.61", "C -4.11 -0.77 4.02", "C -5.18 -0.08 3.17", "C -2.39 -0.02 5.84", "C -1.61 1.14 6.11", "C -1.82 2.07 5.04", "H -3.07 1.91 3.20", "H -3.62 -1.54 3.41", "H -4.60 -1.30 4.84", "H -5.66 0.74 3.70", "H -5.95 -0.79 2.87", "H -4.73 0.36 2.27", "H -2.46 -0.90 6.47", "H -0.98 1.30 6.97", "H -1.37 3.04 4.94", "C 1.26 -0.15 4.29", "C 0.58 -1.41 4.20", "C 0.77 -2.61 5.06", "C 1.76 -3.58 4.42", "C -0.21 -1.37 3.01", "C 0.03 -0.11 2.34", "C 0.92 0.66 3.18", "H 1.94 0.13 5.09", "H 1.12 -2.30 6.05", "H -0.20 -3.11 5.20", "H 2.73 -3.11 4.26", "H 1.40 -3.91 3.44", "H 1.90 -4.47 5.04", "H -0.86 -2.17 2.67", "H -0.79 0.41 1.74", "H 1.26 1.66 2.97"], "nearest_atoms_of_the_slab": ["Ru 0.00 0.00 0.00", "Ru -5.39 0.00 -0.02", "O -2.71 -1.55 1.17", "Ru -2.71 0.09 0.03", "O 0.00 3.11 1.19", "Ru -1.44 2.31 0.04", "Ru -1.28 -2.39 0.03", "O -8.08 -1.56 1.18", "Ru 1.43 2.30 0.04", "O -5.39 3.11 1.20", "Ru -3.96 2.30 0.04", "Ru -6.66 -2.39 0.05", "Ru 1.28 -2.39 0.05", "Ru -4.13 -2.38 0.04", "Ru 2.70 0.09 0.05", "Ru -6.82 2.30 0.05", "Ru 0.00 -4.58 0.05", "Ru 2.69 -4.67 -0.05", "Ru -1.38 0.80 -2.05"]}}, "as_the_other_functionals_relaxed_it": {"rev-vdW-DF2": {"lattice_longer_by_percent": 0.5, "binding": "1 of its C is bonded to 1 Ru of the surface.", "bond_from_its_C_to_Ru_ang": 2.41}, "vdW-DF2": {"lattice_longer_by_percent": 3.6, "binding": "Its H is near enough to the surface's Ru for a long or partial bond.", "distance_from_its_H_to_Ru_ang": 2.31}}, "orbital_levels_from_the_vacuum_eV": {"about": "An empty level within 1.2 eV of the vacuum is left out.", "r²SCAN+rVV10": {"free_adsorbate": {"highest_filled": -4.68}}}, "runs_below": "They are those on the slab with its adsorbate, and any that ran out of memory. The references' had like inputs, and are left out with their warnings. The first steps were stopped after six on purpose, which the DFT code can call a failure.", "run_times": ["run in the DFT code that needed more memory: 72 s on 8 vCPUs (AMD EPYC).", "relaxations with a learned potential, and not DFT (101 atoms): 61 s on one shared H100.", "search for poses with the learned potential PET-MAD-S 1.6.0 and D3, 2 runs (101 atoms): 1,012 to 1,025 s each on 16 vCPUs (AMD EPYC, Intel Xeon).", "r²SCAN+rVV10 first steps from several poses in the DFT code, 4 runs (101 atoms): 424 to 960 s each on 8 vCPUs (AMD EPYC).", "r²SCAN+rVV10 relaxation, 4 runs (101 atoms): 482 to 621 s each on 8 vCPUs (AMD EPYC).", "r²SCAN+rVV10 single point, 4 runs (101 atoms): 238 to 1,275 s each on 16 vCPUs (AMD EPYC).", "rev-vdW-DF2 relaxation (101 atoms): 998 s on 8 vCPUs (AMD EPYC).", "rev-vdW-DF2 single point (101 atoms): 67 s on 16 vCPUs (AMD EPYC).", "vdW-DF2 relaxation (101 atoms): 794 s on 8 vCPUs (AMD EPYC).", "vdW-DF2 single point (101 atoms): 64 s on 16 vCPUs (AMD EPYC)."]}